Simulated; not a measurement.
{"material": "TaNi₂Ga on GaN(000-1)", "family": "contacts to nitride semiconductors", "design": {"semiconductor": "GaN", "face": "(000-1)", "contact": "TaNi2Ga"}, "name": "TaNi₂Ga on GaN(000-1)", "semiconductor": "GaN", "semiconductor_face": "(000-1)", "contact": "TaNi2Ga", "contact_structure": "relaxed from COD 1522471", "contact_space_group": "Fm-3m", "spin": "none, so any magnetic order is left out", "terminating_element": null, "segregated_element": null, "method": "Periodic cells of alternating semiconductor and contact, each with two interfaces and its own orientation of the contact, which takes the strain. The learned potential PET-MAD chose each cell's endings and arrangement. Our DFT code then relaxed all but the semiconductor's middle in r²SCAN (PAW, 480 eV). A barrier joins r²SCAN's Fermi level to the bulk's HSE06 band edges through the electrostatic potential in that middle, with spin–orbit coupling in the valence edge. It is the named face's, and the interface energy is the mean of that face's and the opposite one's. The interface energy is against the bulk semiconductor and the strained contact, whose strain energy is the learned potential's, at the chemical potentials given, which are in the middle of any range that is left free, and against the pure element for any added atoms. That with no reservoir has each cell at the potentials that favour it least, of those that the two crystals allow. A relaxation has settled once its forces are under 0.12 eV/Å and the next step promises under 0.03 eV, or once they are under 0.35 eV/Å and two steps have gained under 0.03 eV.", "check_against_measurements": {"summary": "This method failed its comparison with measurements on such contacts. Against published electron barriers of 13 contacts on GaN and AlN, it was 1.16 eV off (root mean square), though studies of n-type and p-type layers differ by more than that among themselves. Within one study, the difference between two contacts was 1.00 eV off, which is worse than the 0.42 eV of predicting none. AlGaN₂, BN, most compounds and interface energies are unchecked. That comparison came before the search was made to favour stoichiometric faces, and a rerun of most of its cases was still worse than predicting none. The calculated gaps of GaN and AlN are 3.15 and 5.61 eV, against a measured 3.43 (Liu et al., MRS Proceedings) and 6.02 (Physical Review B 82, 075208, 2010). So these values are this method's, and aren't known to be a real contact's.", "properties": {}}, "notes": ["with one cell, the barrier is that of the arrangement found, and another search could give a different one", "on this polar face the barrier is rough, as the potential's slope in the semiconductor's middle is followed in a straight line to the face", "every interface is clean and at 0 K; the search lets the outer 3 to 4 Å of each crystal mix, which for a reactive metal can take up most or all of the contact, as that may be only 11 Å thick", "the search is short and can miss the lowest arrangement, and the barriers have no image lowering or band bending", "the k-mesh is shifted to leave out the zone's centre, so states at a band's very edge aren't sampled; a negative barrier means that the Fermi level lies in the band, and its size is rough", "VASP supplied the band edges' small steps from the k-mesh to the true extrema, and the spin–orbit shift", "in choosing the cells, any more or less N than a stoichiometric face has was priced at whichever end of the semiconductor's range of chemical potentials favours it least", "the search could add or remove outer atoms, so the element that meets the contact needn't be the one that usually ends this face"], "electron_barrier_eV": 0.77, "hole_barrier_eV": 2.38, "hse06_band_gap_eV": 3.15, "interface_energy_J_per_m2": 1.92, "interface_energy_with_no_reservoir_J_per_m2": 1.99, "values_are": "means over the cells", "cells_without_a_result": 0, "barrier_standard_error_eV": 0.27, "barrier_standard_error_is": "from the 0.27 eV by which such a contact's cells usually scatter", "chemical_potentials_against_the_elements_eV": {"Ga": -0.65, "N": -0.65, "Ta": -0.41, "Ni": -0.2}, "cells": [{"contact_face": "(111)", "contact_strains_percent": [0.7, 0.7], "area_angstrom2": 61.6, "formula": "Ga79N63Ni33Ta16", "electron_barrier_eV": 0.77, "hole_barrier_eV": 2.38, "interface_energy_J_per_m2": 1.92, "rough_electron_barrier_at_the_opposite_face_eV": 0.75, "k_mesh": [4, 4, 1], "largest_force_eV_per_angstrom": 0.11, "relaxation_settled": true, "thickest_mixed_layer_angstrom": 0.0, "contact_atoms": 65, "contact_atoms_over_3.6_angstrom_from_the_semiconductors": 43, "structure_from_the_learned_potential": {"lattice_angstrom": [[6.377, 5.523, 0.0], [-7.971, 2.761, 0.0], [-4.867, 0.227, 37.74]], "species": ["Ta", "Ta", "Ta", "Ta", "Ni", "Ni", "Ni", "Ga", "Ga", "Ga", "Ga", "Ni", "Ni", "Ni", "Ni", "Ga", "Ga", "Ga", "Ga", "Ga", "Ga", "Ga", "N", "N", "N", "N", "N", "N", "N", "Ga", "Ga", "Ga", "Ga", "Ga", "Ga", "Ga", "N", "N", "N", "N", "N", "N", "N", "Ga", "Ga", "Ga", "Ga", "Ga", "Ga", "Ga", "N", "N", "N", "N", "N", "N", "N", "Ga", "Ga", "Ga", "Ga", "Ga", "Ga", "Ga", "N", "N", "N", "N", "N", "N", "N", "Ga", "Ga", "Ga", "Ga", "Ga", "Ga", "Ga", "N", "N", "N", "N", "N", "N", "N", "Ga", "Ga", "Ga", "Ga", "Ga", "Ga", "Ga", "N", "N", "N", "N", "N", "N", "N", "Ga", "Ga", "Ga", "Ga", "Ga", "Ga", "Ga", "N", "N", "N", "N", "N", "N", "N", "Ga", "Ga", "Ga", "Ga", "Ga", "Ga", "Ga", "N", "N", "N", "N", "N", "N", "N", "Ga", "Ga", "Ga", "Ga", "Ga", "Ga", "Ga", "N", "N", "N", "N", "N", "N", "N", "Ni", "Ni", "Ni", "Ta", "Ta", "Ta", "Ta", "Ni", "Ni", "Ni", "Ga", "Ga", "Ga", "Ga", "Ni", "Ni", "Ni", "Ni", "Ta", "Ta", "Ta", "Ta", "Ni", "Ni", "Ni", "Ni", "Ga", "Ga", "Ga", "Ga", "Ni", "Ni", "Ni", "Ni", "Ta", "Ta", "Ta", "Ta", "Ni", "Ni", "Ni", "Ni", "Ga", "Ga", "Ga", "Ga", "Ni", "Ni", "Ni", "Ni"], "cartesian_positions_angstrom": [[-0.852, 4.021, -14.732], [-3.996, 1.436, -14.741], [-4.676, 5.473, -14.745], [-7.981, 2.756, -14.432], [-0.058, 6.324, -13.754], [3.988, 5.153, -13.53], [0.908, 2.207, -13.501], [1.608, 4.559, -13.258], [-5.518, 3.213, -13.148], [-2.355, 5.892, -13.141], [-1.637, 1.843, -13.145], [-3.174, 3.646, -12.792], [3.264, 2.978, -12.373], [-0.591, 3.951, -12.352], [2.102, 6.784, -12.352], [1.501, 2.714, -10.792], [3.272, 5.453, -10.786], [0.018, 5.612, -10.77], [-1.699, 2.745, -10.615], [-3.124, 5.438, -10.615], [-4.742, 2.851, -10.622], [-1.597, 8.293, -10.768], [1.633, 6.446, -10.114], [3.176, 3.637, -10.121], [-0.026, 3.704, -10.115], [-1.572, 0.893, -10.06], [-6.41, 3.668, -10.06], [-1.581, 6.479, -10.072], [-3.19, 3.678, -9.869], [1.611, 6.441, -8.106], [3.182, 3.663, -8.111], [-0.008, 3.689, -8.107], [-1.587, 0.902, -8.083], [-6.392, 3.678, -8.085], [-1.584, 6.455, -8.087], [-3.188, 3.678, -7.957], [0.009, 5.525, -7.494], [3.188, 5.506, -7.493], [1.585, 2.762, -7.492], [-7.971, 2.757, -7.457], [-3.184, 5.545, -7.454], [-4.806, 2.747, -7.45], [-1.574, 2.742, -7.45], [-4.793, 2.754, -5.487], [-3.188, 5.535, -5.489], [-1.582, 2.753, -5.487], [0.004, 5.521, -5.512], [0.001, -0.001, -5.495], [1.594, 2.763, -5.511], [3.186, 5.518, -5.512], [-6.38, 3.687, -4.878], [3.184, 3.682, -4.88], [-3.188, 3.681, -4.886], [-1.586, 6.441, -4.878], [-1.598, 0.912, -4.878], [0.005, 3.684, -4.88], [1.595, 6.436, -4.88], [-6.377, 3.682, -2.917], [3.188, 3.682, -2.917], [-3.188, 3.682, -2.917], [-1.594, 6.443, -2.917], [-1.594, 0.92, -2.917], [0.0, 3.682, -2.917], [1.594, 6.443, -2.917], [-4.783, 2.761, -2.277], [-3.188, 5.522, -2.277], [-1.594, 2.761, -2.277], [0.0, 5.522, -2.277], [0.0, 0.0, -2.277], [1.594, 2.761, -2.277], [3.188, 5.522, -2.277], [-4.783, 2.761, -0.32], [-3.188, 5.522, -0.32], [-1.594, 2.761, -0.32], [0.0, 5.522, -0.32], [0.0, 0.0, -0.32], [1.594, 2.761, -0.32], [3.188, 5.522, -0.32], [-6.377, 3.682, 0.32], [3.188, 3.682, 0.32], [-3.188, 3.682, 0.32], [-1.594, 6.443, 0.32], [-1.594, 0.92, 0.32], [0.0, 3.682, 0.32], [1.594, 6.443, 0.32], [-6.377, 3.682, 2.277], [3.188, 3.682, 2.277], [-3.188, 3.682, 2.277], [-1.594, 6.443, 2.277], [-1.594, 0.92, 2.277], [0.0, 3.682, 2.277], [1.594, 6.443, 2.277], [-4.783, 2.761, 2.917], [-3.188, 5.522, 2.917], [-1.594, 2.761, 2.917], [0.0, 5.522, 2.917], [0.0, 0.0, 2.917], [1.594, 2.761, 2.917], [3.188, 5.522, 2.917], [-4.784, 2.762, 4.856], [-3.187, 5.528, 4.856], [-1.593, 2.766, 4.865], [0.001, 5.534, 4.86], [0.004, -0.0, 4.86], [1.597, 2.759, 4.862], [3.184, 5.525, 4.862], [-6.372, 3.676, 5.527], [3.193, 3.681, 5.508], [-3.2, 3.688, 5.508], [-1.598, 6.445, 5.526], [-1.592, 0.915, 5.498], [0.006, 3.695, 5.498], [1.59, 6.452, 5.531], [-1.595, 0.901, 7.43], [3.197, 3.676, 7.443], [-3.209, 3.691, 7.442], [0.011, 3.712, 7.431], [-1.602, 6.452, 7.468], [-6.356, 3.672, 7.471], [1.58, 6.462, 7.478], [-1.598, 2.765, 7.988], [1.596, 2.759, 8.067], [3.169, 5.516, 8.078], [-7.956, 2.773, 8.132], [-0.022, 5.549, 8.14], [-3.184, 5.515, 8.148], [-4.762, 2.766, 8.205], [-1.568, 2.73, 9.869], [1.594, 2.809, 9.989], [3.166, 5.474, 10.011], [0.013, 0.083, 10.07], [-0.096, 5.541, 10.094], [-3.205, 5.49, 10.099], [-4.697, 2.74, 10.181], [-0.047, 3.674, 10.537], [-1.641, 0.945, 10.553], [3.184, 3.651, 10.677], [-6.298, 3.719, 10.77], [1.531, 6.398, 10.779], [-3.047, 3.65, 10.808], [-1.673, 6.543, 10.824], [4.121, 6.179, 12.35], [0.438, 3.574, 12.387], [3.088, 3.807, 12.647], [-6.008, 4.289, 12.703], [-2.094, 3.218, 12.652], [1.556, 5.844, 12.749], [-2.336, 7.012, 12.707], [-0.258, 1.262, 13.641], [-4.272, 2.647, 13.813], [-0.923, 5.265, 13.785], [-3.527, 5.002, 14.286], [-0.235, 7.64, 14.376], [3.74, 6.307, 14.63], [0.602, 3.467, 14.661], [-1.925, 3.176, 15.227], [-5.781, 4.331, 15.474], [1.293, 5.95, 15.404], [-2.479, 7.072, 15.443], [-4.134, 2.571, 16.36], [-0.279, 1.188, 16.176], [-0.964, 5.262, 16.336], [2.972, 3.997, 15.964], [0.768, 3.323, 17.114], [-3.46, 4.984, 16.84], [3.765, 6.117, 17.183], [-0.23, 7.663, 16.858], [-1.704, 2.983, 17.891], [-5.704, 4.288, 17.941], [1.409, 5.72, 17.958], [-2.485, 7.132, 17.933], [-3.939, 2.298, 18.9], [-0.083, 1.204, 18.764], [-0.917, 5.31, 18.92], [3.027, 3.846, 18.468], [-0.036, 7.587, 19.564], [3.943, 6.028, 19.66], [-3.327, 4.773, 19.452], [0.675, 3.492, 19.623], [-1.844, 2.905, 20.397], [-5.676, 4.504, 20.452], [1.528, 5.778, 20.745], [-2.322, 6.888, 20.46], [-4.138, 2.563, 21.437], [-0.084, 1.127, 21.291], [-0.844, 5.153, 21.474], [3.178, 3.921, 21.337], [-0.162, 7.471, 22.047], [3.832, 6.316, 22.129], [-3.281, 4.835, 22.0], [0.914, 3.424, 22.117]]}, "structure_relaxed_in_r2scan": {"lattice_angstrom": [[6.377, 5.523, 0.0], [-7.971, 2.761, 0.0], [-4.924, 0.201, 37.693]], "species": ["Ta", "Ta", "Ta", "Ta", "Ni", "Ni", "Ni", "Ga", "Ga", "Ga", "Ga", "Ni", "Ni", "Ni", "Ni", "Ga", "Ga", "Ga", "Ga", "Ga", "Ga", "Ga", "N", "N", "N", "N", "N", "N", "N", "Ga", "Ga", "Ga", "Ga", "Ga", "Ga", "Ga", "N", "N", "N", "N", "N", "N", "N", "Ga", "Ga", "Ga", "Ga", "Ga", "Ga", "Ga", "N", "N", "N", "N", "N", "N", "N", "Ga", "Ga", "Ga", "Ga", "Ga", "Ga", "Ga", "N", "N", "N", "N", "N", "N", "N", "Ga", "Ga", "Ga", "Ga", "Ga", "Ga", "Ga", "N", "N", "N", "N", "N", "N", "N", "Ga", "Ga", "Ga", "Ga", "Ga", "Ga", "Ga", "N", "N", "N", "N", "N", "N", "N", "Ga", "Ga", "Ga", "Ga", "Ga", "Ga", "Ga", "N", "N", "N", "N", "N", "N", "N", "Ga", "Ga", "Ga", "Ga", "Ga", "Ga", "Ga", "N", "N", "N", "N", "N", "N", "N", "Ga", "Ga", "Ga", "Ga", "Ga", "Ga", "Ga", "N", "N", "N", "N", "N", "N", "N", "Ni", "Ni", "Ni", "Ta", "Ta", "Ta", "Ta", "Ni", "Ni", "Ni", "Ga", "Ga", "Ga", "Ga", "Ni", "Ni", "Ni", "Ni", "Ta", "Ta", "Ta", "Ta", "Ni", "Ni", "Ni", "Ni", "Ga", "Ga", "Ga", "Ga", "Ni", "Ni", "Ni", "Ni", "Ta", "Ta", "Ta", "Ta", "Ni", "Ni", "Ni", "Ni", "Ga", "Ga", "Ga", "Ga", "Ni", "Ni", "Ni", "Ni"], "cartesian_positions_angstrom": [[-0.838, 4.118, -14.692], [-3.963, 1.43, -14.69], [-4.722, 5.482, -14.697], [-7.968, 2.765, -14.39], [-0.073, 6.375, -13.511], [3.992, 5.166, -13.422], [0.912, 2.259, -13.482], [1.611, 4.596, -13.229], [-5.523, 3.215, -13.15], [-2.403, 5.936, -13.146], [-1.603, 1.885, -13.166], [-3.172, 3.672, -12.843], [3.234, 2.984, -12.349], [-0.583, 3.986, -12.343], [2.161, 6.807, -12.34], [1.482, 2.712, -10.802], [3.288, 5.447, -10.798], [0.017, 5.641, -10.793], [-1.704, 2.742, -10.645], [-3.118, 5.44, -10.636], [-4.747, 2.864, -10.642], [-1.599, 8.283, -10.92], [1.639, 6.456, -10.106], [3.177, 3.634, -10.106], [-0.035, 3.712, -10.107], [-1.558, 0.896, -10.072], [-6.422, 3.661, -10.074], [-1.588, 6.488, -10.073], [-3.188, 3.682, -9.875], [1.614, 6.444, -8.13], [3.179, 3.663, -8.13], [-0.011, 3.695, -8.131], [-1.578, 0.904, -8.118], [-6.4, 3.674, -8.12], [-1.588, 6.465, -8.117], [-3.189, 3.681, -7.975], [0.008, 5.53, -7.489], [3.193, 5.509, -7.488], [1.581, 2.762, -7.488], [-7.972, 2.76, -7.446], [-3.185, 5.548, -7.447], [-4.808, 2.749, -7.446], [-1.574, 2.744, -7.446], [-4.795, 2.754, -5.498], [-3.188, 5.535, -5.498], [-1.582, 2.753, -5.497], [0.002, 5.524, -5.524], [-0.0, -0.001, -5.503], [1.591, 2.762, -5.524], [3.188, 5.518, -5.524], [-6.38, 3.688, -4.866], [3.181, 3.682, -4.871], [-3.188, 3.681, -4.874], [-1.588, 6.441, -4.867], [-1.599, 0.914, -4.866], [0.005, 3.687, -4.871], [1.597, 6.436, -4.872], [-6.377, 3.682, -2.917], [3.188, 3.682, -2.917], [-3.188, 3.682, -2.917], [-1.594, 6.443, -2.917], [-1.594, 0.92, -2.917], [0.0, 3.682, -2.917], [1.594, 6.443, -2.917], [-4.783, 2.761, -2.277], [-3.188, 5.522, -2.277], [-1.594, 2.761, -2.277], [0.0, 5.522, -2.277], [0.0, 0.0, -2.277], [1.594, 2.761, -2.277], [3.188, 5.522, -2.277], [-4.783, 2.761, -0.32], [-3.188, 5.522, -0.32], [-1.594, 2.761, -0.32], [0.0, 5.522, -0.32], [0.0, 0.0, -0.32], [1.594, 2.761, -0.32], [3.188, 5.522, -0.32], [-6.377, 3.682, 0.32], [3.188, 3.682, 0.32], [-3.188, 3.682, 0.32], [-1.594, 6.443, 0.32], [-1.594, 0.92, 0.32], [0.0, 3.682, 0.32], [1.594, 6.443, 0.32], [-6.377, 3.682, 2.277], [3.188, 3.682, 2.277], [-3.188, 3.682, 2.277], [-1.594, 6.443, 2.277], [-1.594, 0.92, 2.277], [0.0, 3.682, 2.277], [1.594, 6.443, 2.277], [-4.783, 2.761, 2.917], [-3.188, 5.522, 2.917], [-1.594, 2.761, 2.917], [0.0, 5.522, 2.917], [0.0, 0.0, 2.917], [1.594, 2.761, 2.917], [3.188, 5.522, 2.917], [-4.785, 2.759, 4.864], [-3.187, 5.523, 4.865], [-1.594, 2.761, 4.877], [-0.001, 5.53, 4.87], [0.003, -0.004, 4.87], [1.599, 2.756, 4.873], [3.184, 5.521, 4.874], [-6.372, 3.674, 5.517], [3.194, 3.678, 5.506], [-3.198, 3.684, 5.501], [-1.599, 6.443, 5.517], [-1.592, 0.911, 5.498], [0.008, 3.69, 5.493], [1.591, 6.449, 5.52], [-1.598, 0.896, 7.449], [3.196, 3.67, 7.459], [-3.206, 3.686, 7.449], [0.014, 3.703, 7.442], [-1.601, 6.447, 7.472], [-6.356, 3.666, 7.473], [1.58, 6.454, 7.481], [-1.596, 2.761, 7.977], [1.598, 2.748, 8.06], [3.165, 5.511, 8.07], [-7.953, 2.766, 8.116], [-0.02, 5.543, 8.121], [-3.18, 5.512, 8.132], [-4.764, 2.759, 8.18], [-1.566, 2.735, 9.876], [1.593, 2.796, 10.009], [3.159, 5.47, 10.031], [0.012, 0.078, 10.076], [-0.103, 5.54, 10.097], [-3.205, 5.486, 10.107], [-4.705, 2.734, 10.181], [-0.036, 3.676, 10.518], [-1.645, 0.943, 10.512], [3.183, 3.642, 10.656], [-6.303, 3.712, 10.783], [1.521, 6.392, 10.775], [-3.05, 3.642, 10.787], [-1.676, 6.543, 10.825], [4.16, 6.16, 12.329], [0.408, 3.565, 12.384], [3.102, 3.791, 12.646], [-5.988, 4.282, 12.728], [-2.122, 3.185, 12.666], [1.565, 5.852, 12.761], [-2.323, 7.001, 12.735], [-0.271, 1.269, 13.658], [-4.283, 2.623, 13.819], [-0.928, 5.232, 13.782], [-3.517, 4.99, 14.316], [-0.212, 7.603, 14.47], [3.765, 6.25, 14.601], [0.683, 3.478, 14.648], [-1.884, 3.119, 15.278], [-5.742, 4.333, 15.458], [1.388, 5.868, 15.432], [-2.498, 7.104, 15.421], [-4.156, 2.549, 16.311], [-0.217, 1.189, 16.173], [-0.952, 5.28, 16.281], [3.015, 3.948, 16.095], [0.704, 3.417, 17.134], [-3.403, 4.899, 16.884], [3.814, 6.164, 17.121], [-0.232, 7.658, 16.972], [-1.737, 2.98, 17.881], [-5.727, 4.344, 17.929], [1.434, 5.747, 17.987], [-2.54, 7.108, 17.907], [-4.089, 2.468, 18.878], [-0.147, 1.118, 18.741], [-0.889, 5.252, 18.871], [3.024, 3.884, 18.656], [-0.124, 7.565, 19.595], [3.838, 6.159, 19.63], [-3.322, 4.814, 19.528], [0.657, 3.425, 19.637], [-1.824, 3.001, 20.409], [-5.642, 4.37, 20.426], [1.438, 5.722, 20.711], [-2.519, 7.037, 20.421], [-4.14, 2.496, 21.445], [-0.131, 1.122, 21.269], [-0.922, 5.248, 21.437], [3.071, 3.893, 21.377], [-0.174, 7.556, 22.054], [3.864, 6.202, 22.091], [-3.314, 4.806, 22.027], [0.721, 3.421, 22.102]]}}], "notes_on_the_results": {"notes": ["the search could add or remove atoms at the chemical potentials given, as if from a reservoir, and the interface energy includes what that gained; had the two crystals been their only source, with pure elements left over, the same cells would give 1.99 J/m², or less if those elements reacted in turn"]}, "run_times": ["structure search with the learned potential PET-MAD (191 atoms): 928 s on 16 vCPUs (AMD EPYC).", "r²SCAN relaxation in our DFT code (191 atoms): 533 s on 16 vCPUs (AMD EPYC).", "r²SCAN single point in our DFT code (191 atoms): 1,714 s on 16 vCPUs (Intel Xeon)."]}